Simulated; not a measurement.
{"formula": "HfNiRhPd", "space_group": "Pmmm", "property": "electric field gradients and quadrupole couplings", "method": {"name": "r²SCAN", "program": "our DFT code", "known_error": "In our tests on 74 crystals, none a known magnet or with a U, 83 quadrupole couplings lay typically 10% from the measured ones, but small ones can be far off, and in four salts with nearly degenerate d orbitals Fe's Mössbauer splittings were mostly 1.6 to 3 times too large."}, "notes": ["The gradients are for atoms at rest. Vzz is the tensor's principal value of largest size. A coupling is the size of eQVzz/h, for the isotope's tabulated quadrupole moment Q (Stone, IAEA, INDC(NDS)-0833, 2021).", "Spin–orbit coupling is left out, which can move the gradients at and beside Hf. In our tests it moved some heavy elements' by next to nothing, and Bi's in Bi₂Se₃ by over half.", "The gradient at Pd is what is left of large parts that cancel. In our repeats of gradients over 0.3 × 10²¹ V/m² that passed our other checks, our DFT code's and VASP's sizes differed by over a quarter at 3 of 36 sites of Pd and 12 of 55 of Pt.", "The gradient at Ni is less sure than the known error says. In our repeats of gradients over 0.3 × 10²¹ V/m² that passed our other checks, our DFT code's and VASP's sizes differed by over a quarter at 17 of 48 sites of Ni and 12 of 44 of Ir, against 4% of all others.", "The gradients are those of the magnetic state, whose order, uneven filling of the orbitals or slight distortion can give a site a gradient or an asymmetry that the structure's symmetry forbids. Where it makes a site's atoms differ, the largest is given. An NQR line leaves out the hyperfine field of that order, which would split it.", "The remaining notes are on the crystal's structure and ground state.", "r²SCAN can give a metal moments that are too large, or that the real one lacks, and can choose the wrong order."], "caution": "Some of these results are doubtful; see the notes after them.", "values": {"sites": {"Hf": {"Vzz_1e21_V_per_m2": 2.81, "asymmetry": 0.48, "Vzz_axis": "along c", "isotope": "177Hf", "quadrupole_coupling_size_MHz": 229, "highest_NQR_line_MHz": 47.9}, "Ni": {"Vzz_1e21_V_per_m2": 1.44, "asymmetry": 0.19, "isotope": "61Ni", "quadrupole_coupling_size_MHz": 5.64, "highest_NQR_line_MHz": 2.84}, "Rh": {"Vzz_1e21_V_per_m2": -7.72, "asymmetry": 0.23}, "Pd": {"Vzz_1e21_V_per_m2": -6.51, "asymmetry": 0.82, "isotope": "105Pd", "quadrupole_coupling_size_MHz": 104, "highest_NQR_line_MHz": 28.3}}}, "structure": {"cell": {"a": 3.795, "b": 3.831, "c": 4.002}, "sites": [["Hf", "1a", 0, 0, 0], ["Ni", "1g", 0, 0.5, 0.5], ["Rh", "1f", 0.5, 0.5, 0], ["Pd", "1d", 0.5, 0, 0.5]], "relaxed_in": "r²SCAN", "starting_structure": "a calculated one from the Alexandria database"}, "ground_state": {"method": "r²SCAN", "program": "our DFT code", "energy_above_hull_meV_per_atom": 27, "magnetic_order": "ferromagnetic"}, "notes_on_the_results": {"notes": ["At Ni, Rh and Pd, a coarser mesh of k-points may change the gradient by up to a quarter, or by 0.04 × 10²¹ V/m² where it is small.", "Where the asymmetry is near 1, Vzz's sign and axis say little."]}, "run_times": {"this_property": ["Our DFT code, r²SCAN single point with electric field gradients, 2 runs (4 atoms, spin-polarised): 94 s (6,720 k-points) and 3.1 min (16,758 k-points) on 16 vCPUs (AMD EPYC)."]}}